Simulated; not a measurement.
{"formula": "Dy(NO3)3", "space_group": "P2_1/c", "property": "Bader charges", "method": {"name": "r²SCAN+rVV10, with Bader's analysis of the density", "program": "our DFT code", "known_error": "In our tests on ten compounds of lanthanides with 4f in the core, our DFT code's charge on the lanthanide was 0.03 to 0.08 e higher than VASP's, and no other element's differed by more."}, "notes": ["Sites are numbered by element in the order of the structure's list, and are given only where an element's atoms differ by 0.05 e or more.", "A Bader charge is not an oxidation state: in a salt it's usually smaller, and in an alloy it also counts how the atoms share the space.", "Our own script averages the atoms' charges, and gives any maximum of the density on a bond between two like atoms of a non-metal or metalloid to those atoms.", "The remaining notes are on the crystal's structure and ground state.", "Dy is calculated as trivalent, with its 4f electrons held in the core, so their moment and levels are left out. Its PAW file is pslibrary's, regenerated with an added f projector that was set by agreement with VASP.", "The gap in r²SCAN+rVV10 is usually too narrow, but the 4f levels that are left out, above all Pr's and Tb's, can really lie inside a wide gap, and make the real one narrower still."], "structure": {"cell": {"a": 10.854, "b": 6.087, "c": 9.54, "beta": 93.05}, "sites": [["Dy", "4e", 0.2377, 0.1786, 0.2109], ["N", "4e", 0.0079, 0.1115, 0.6721], ["N", "4e", 0.2891, 0.7297, 0.1947], ["N", "4e", 0.3842, 0.2147, 0.9691], ["O", "4e", 0.0477, 0.2629, 0.0808], ["O", "4e", 0.0787, 0.0691, 0.7778], ["O", "4e", 0.0973, 0.5337, 0.8417], ["O", "4e", 0.2218, 0.6777, 0.601], ["O", "4e", 0.2651, 0.231, 0.9561], ["O", "4e", 0.3143, 0.5314, 0.1868], ["O", "4e", 0.3319, 0.6571, 0.7951], ["O", "4e", 0.4286, 0.1543, 0.0851], ["O", "4e", 0.4436, 0.2391, 0.3678]], "relaxed_in": "r²SCAN+rVV10", "starting_structure": "a calculated one from the Materials Project"}, "values": {"mean_charges_e": {"Dy": 2.3, "N": 0.9, "O": -0.56}, "charges_of_unlike_sites_e": {"O1": -0.54, "O2": -0.56, "O3": -0.57, "O4": -0.55, "O5": -0.66, "O6": -0.61, "O7": -0.53, "O8": -0.52, "O9": -0.48}, "mean_basin_volumes_Å3": {"Dy": 12.7, "N": 5.7, "O": 14.1}}, "ground_state": {"method": "r²SCAN+rVV10", "program": "our DFT code", "energy_above_hull_meV_per_atom": 0, "magnetic_order_without_4f_moments": "none"}, "run_times": {"this_property": ["Our DFT code, r²SCAN+rVV10 single point with Bader charges (52 atoms, 72 k-points): 60 s on 16 vCPUs (Intel Xeon)."]}}